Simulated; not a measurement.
{"material": "amorphous SiO₂/largely crystalline HfO₂ with an oxide layer of 50% Al and 50% Sn", "family": "dipole layers between amorphous silica and largely crystalline hafnia", "design": {"dopant": "Al", "codopant": "Sn", "share": 50}, "added_cations_1e14_per_cm2": {"Al": 3.63, "Sn": 3.63}, "method": "Learned potentials made this structure. NEP89 quenched the two films, and PET-MAD relaxed them, and then, with every mass set to 25 u, melted the middle of the stack at 5000 K, held it at 3200 K for 4.5 ps, cooled it to 1400 K in 9 ps and then to 100 K, and relaxed it. r²SCAN at 500 eV (PAW, Γ point, dipole correction) then relaxed it for up to 12 steps, towards 0.12 eV/Å. Atoms tagged 0 stayed where the potentials put them, and those tagged 2 moved as one body. The undoped stacks' and crystalline oxides' values were calculated beforehand in the DFT code, with the same PAW files. A threshold shift is the vacuum step of a blank, which is the same stack with a layer of HfO₂, less this stack's.", "check_against_measurements": "This method missed its check: for six elements, differences between mean shifts were 0.32 V off, where 0.25 was allowed and predicting no change gives 0.44. That supports a large change's direction, and not its size. The other quantities are unchecked. Measured with Al alone, in other stacks: +40 mV for each 10¹⁴/cm² (Suarez-Segovia et al., IEEE Electron Device Letters), and +0.12 V for 0.56 nm of its oxide (Zheng et al., IEEE Transactions on Electron Devices, 2022). No measured shift was compared for Sn.", "limits": "There is no silicon channel, gate metal or fixed charge, and the layer was put at the interface by hand. The potentials have no explicit long-range electrostatics. PET-MAD's energies favour large dipoles more than r²SCAN's do, so it probably exaggerates differences between layers. The slab's free faces can set its gap. The melt's height is fixed by an assumed volume for each oxide, which the added thickness mostly repeats.", "note": "This is one small glass. Its step scatters from glass to glass by 0.6 to 1.2 V, depending on the layer, so only the mean of many is a prediction. A state's shares are as the DFT code divides it among the atoms, and another division would give other shares.", "zero_of_the_shifts": "The blank only adds HfO₂ to HfO₂, which should shift nothing, yet its vacuum step lies 0.26 ± 0.05 V from that of the stack with no layer, for an unknown cause. So the zero of these shifts is unsure by about that much, and those from the blank were mostly more negative than the measured ones.", "threshold_shift_of_all_cells_V": {"mean": 0.034, "standard_error": 0.079, "cells": 118, "mean_from_the_stack_with_no_layer": 0.298}, "r2SCAN": {"vacuum_step_hafnia_less_silica_eV": -1.716, "slab_gap_eV": 3.449, "highest_filled_state_shares": {"O": 0.96, "Si": 0.02, "Hf": 0.01, "Sn": 0.01, "Al": 0.01}, "lowest_empty_state_shares": {"O": 0.57, "Si": 0.03, "Hf": 0.05, "Sn": 0.32, "Al": 0.03}, "threshold_shift_V": -0.109, "largest_force_left_eV_per_angstrom": 0.089, "dopants": {"Al": {"effective_coordination_number": 3.94, "oxygen_bond_angstrom": 1.763, "share_of_its_oxygens_on_Si": 0.19, "share_of_its_oxygens_on_Hf": 0.62}, "Sn": {"effective_coordination_number": 4.61, "oxygen_bond_angstrom": 1.999, "share_of_its_oxygens_on_Si": 0.47, "share_of_its_oxygens_on_Hf": 0.35}}, "Si_O_Si_bridges": 42, "oxygens_on_one_Si": 12, "O_O_bonds": 0}, "structure_from_the_learned_potentials": {"cell_angstrom": [10.5, 10.5, 29.0], "elements": "O Si O O O O O O Si Si O O O Si O O O Si O O Si O O O Si Si O Si Si Si Si O O O O O O Si Si O Si O Si O O O O O Si Si O O O Si O O O Si O O Si O Si O O Si Si O O O O O Hf O O O Hf O O O O O O O O O Hf O Hf O O O O O O O Hf O O O O O Hf O Hf O O O Hf O Hf Hf Hf O O O Hf O Hf Hf O O O Hf Hf O Hf O Hf O O Hf O O O Hf O Hf Hf Hf O Hf O O Sn Al Sn Al O Al O O Sn O Sn O O Al O O O O O O O O", "tags": "1100001100011111010100011011000110001000100101011100010010010101011010002121112222112222121221221112211112122222121211112112212221221111121221111111111111111111111111", "positions_angstrom": [[9.078, 4.084, 12.839], [0.756, 1.168, 9.526], [7.84, 9.416, 5.882], [8.157, 5.403, 7.672], [1.144, 0.239, 6.129], [3.814, 4.537, 5.87], [5.741, 9.023, 10.749], [6.712, 0.868, 9.925], [5.002, 1.686, 6.405], [2.759, 5.348, 6.832], [5.724, 2.92, 5.659], [3.105, 1.998, 11.436], [4.175, 0.156, 9.703], [3.176, 0.302, 10.955], [7.12, 5.275, 11.871], [5.242, 7.035, 12.437], [7.448, 3.324, 9.18], [8.736, 5.166, 11.725], [1.737, 1.59, 8.251], [3.472, 9.955, 12.259], [8.158, 5.497, 6.044], [0.932, 2.723, 5.931], [3.029, 6.828, 6.251], [9.15, 4.88, 10.153], [9.206, 8.08, 11.87], [9.995, 9.21, 8.935], [9.784, 8.659, 10.456], [1.717, 4.223, 14.995], [6.322, 9.556, 6.448], [4.019, 7.942, 6.866], [8.679, 4.283, 8.722], [5.347, 5.784, 10.156], [9.605, 6.523, 12.046], [1.177, 5.092, 6.731], [6.14, 9.698, 8.066], [0.122, 8.522, 5.886], [10.235, 2.031, 13.773], [4.744, 5.787, 8.728], [5.435, 4.437, 6.113], [9.903, 0.354, 8.984], [5.563, 5.62, 11.741], [5.652, 0.36, 5.788], [0.051, 3.935, 6.509], [4.492, 4.476, 12.193], [9.838, 3.474, 7.904], [5.168, 2.96, 10.274], [8.956, 8.503, 7.922], [1.655, 0.122, 10.442], [9.488, 8.816, 14.808], [6.242, 2.287, 9.287], [4.578, 7.365, 8.303], [5.369, 8.294, 6.034], [9.338, 4.465, 5.555], [6.094, 8.409, 12.212], [8.583, 6.984, 5.644], [2.973, 9.179, 6.776], [0.426, 2.301, 10.666], [1.333, 9.26, 6.733], [5.412, 1.902, 7.95], [4.42, 0.365, 15.039], [9.041, 8.372, 6.3], [5.951, 9.27, 13.552], [1.845, 1.586, 6.631], [7.622, 8.038, 11.918], [5.596, 4.886, 7.675], [4.517, 2.923, 11.732], [5.725, 10.113, 9.585], [3.397, 1.702, 6.222], [10.447, 9.896, 15.52], [3.217, 5.222, 8.415], [0.969, 8.95, 8.29], [6.674, 5.241, 5.414], [6.617, 7.725, 23.159], [0.166, 4.623, 15.034], [0.074, 5.987, 23.532], [7.105, 4.312, 17.524], [8.07, 9.323, 18.14], [2.672, 8.651, 14.831], [2.516, 9.483, 23.58], [5.32, 9.474, 23.529], [2.834, 4.227, 21.756], [0.115, 4.238, 21.569], [4.283, 9.45, 20.012], [9.464, 6.065, 19.966], [2.516, 5.977, 23.574], [8.09, 0.728, 21.768], [6.616, 0.726, 23.156], [7.762, 9.479, 23.586], [0.539, 4.166, 19.521], [0.121, 0.73, 21.572], [9.495, 9.436, 19.874], [0.066, 2.49, 23.523], [2.84, 0.728, 21.764], [2.122, 3.77, 13.465], [5.371, 7.72, 21.571], [8.093, 7.732, 21.775], [2.797, 2.308, 17.868], [6.784, 5.829, 19.766], [5.716, 4.194, 14.878], [5.363, 4.224, 21.563], [2.51, 2.482, 23.574], [6.994, 1.438, 15.119], [5.499, 0.656, 19.259], [1.508, 7.354, 17.559], [5.624, 4.151, 19.459], [0.123, 7.744, 21.58], [1.514, 2.316, 19.612], [8.087, 4.234, 21.763], [3.954, 5.977, 22.046], [7.757, 2.479, 23.574], [9.205, 5.982, 22.059], [1.366, 4.231, 23.152], [0.504, 1.262, 15.558], [5.369, 0.721, 21.568], [4.205, 5.992, 19.977], [5.319, 5.97, 23.524], [2.946, 6.056, 18.312], [1.189, 1.04, 17.495], [0.303, 7.735, 19.407], [5.57, 7.678, 19.469], [5.315, 2.478, 23.522], [9.07, 0.665, 18.016], [1.509, 9.464, 19.295], [1.372, 7.732, 23.162], [1.367, 0.731, 23.157], [9.38, 7.685, 17.967], [3.956, 9.478, 22.051], [7.762, 5.976, 23.584], [9.2, 2.483, 22.049], [3.982, 7.907, 18.123], [0.072, 9.49, 23.543], [3.95, 2.478, 22.045], [6.748, 2.337, 19.102], [9.334, 2.54, 16.009], [6.896, 7.541, 17.924], [8.484, 2.658, 17.906], [9.498, 2.501, 19.79], [6.612, 4.227, 23.151], [0.209, 0.702, 19.355], [9.209, 9.483, 22.063], [2.841, 7.73, 21.768], [8.229, 5.995, 18.363], [4.264, 2.557, 19.731], [4.718, 5.097, 17.819], [6.36, 10.093, 15.317], [5.562, 4.255, 16.57], [1.26, 2.234, 12.507], [3.143, 9.398, 18.656], [1.988, 2.86, 15.91], [3.163, 10.091, 13.983], [5.228, 2.022, 12.826], [9.6, 8.991, 13.178], [5.238, 2.267, 14.776], [1.888, 0.848, 13.964], [1.502, 7.323, 15.56], [6.757, 9.485, 19.679], [9.612, 4.375, 18.071], [9.48, 3.5, 14.413], [3.76, 0.466, 18.13], [4.638, 2.713, 16.785], [10.1, 7.345, 15.134], [1.497, 6.068, 19.763], [2.108, 4.23, 18.159], [6.377, 10.325, 17.376], [2.501, 5.566, 15.591], [8.051, 9.001, 15.615]]}, "structure_after_r2SCAN": {"cell_angstrom": [10.5, 10.5, 29.0], "elements": "O Si O O O O O O Si Si O O O Si O O O Si O O Si O O O Si Si O Si Si Si Si O O O O O O Si Si O Si O Si O O O O O Si Si O O O Si O O O Si O O Si O Si O O Si Si O O O O O Hf O O O Hf O O O O O O O O O Hf O Hf O O O O O O O Hf O O O O O Hf O Hf O O O Hf O Hf Hf Hf O O O Hf O Hf Hf O O O Hf Hf O Hf O Hf O O Hf O O O Hf O Hf Hf Hf O Hf O O Sn Al Sn Al O Al O O Sn O Sn O O Al O O O O O O O O", "tags": "1100001100011111010100011011000110001000100101011100010010010101011010002121112222112222121221221112211112122222121211112112212221221111121221111111111111111111111111", "positions_angstrom": [[9.14, 3.968, 12.697], [0.743, 1.185, 9.494], [7.84, 9.416, 5.882], [8.157, 5.403, 7.672], [1.144, 0.239, 6.129], [3.814, 4.537, 5.87], [5.739, 9.004, 10.688], [6.645, 0.898, 9.956], [5.002, 1.686, 6.405], [2.759, 5.348, 6.832], [5.724, 2.92, 5.659], [3.151, 2.0, 11.297], [4.143, 0.119, 9.582], [3.2, 0.303, 10.861], [7.171, 5.246, 11.828], [5.319, 7.023, 12.429], [7.448, 3.324, 9.18], [8.782, 5.132, 11.683], [1.737, 1.59, 8.251], [3.607, 9.965, 12.131], [8.158, 5.497, 6.044], [0.932, 2.723, 5.931], [3.029, 6.828, 6.251], [9.187, 4.914, 10.11], [9.259, 8.025, 11.797], [9.995, 9.21, 8.935], [9.874, 8.6, 10.418], [1.849, 4.231, 14.721], [6.322, 9.556, 6.448], [4.019, 7.942, 6.866], [8.679, 4.283, 8.722], [5.36, 5.807, 10.152], [9.643, 6.48, 12.059], [1.177, 5.092, 6.731], [6.14, 9.698, 8.066], [0.122, 8.522, 5.886], [10.365, 1.922, 13.607], [4.744, 5.787, 8.728], [5.435, 4.437, 6.113], [9.903, 0.354, 8.984], [5.623, 5.61, 11.721], [5.652, 0.36, 5.788], [0.051, 3.935, 6.509], [4.552, 4.473, 12.192], [9.838, 3.474, 7.904], [5.129, 3.07, 10.155], [8.956, 8.503, 7.922], [1.636, 0.16, 10.465], [9.744, 8.792, 14.654], [6.229, 2.31, 9.269], [4.578, 7.365, 8.303], [5.369, 8.294, 6.034], [9.338, 4.465, 5.555], [6.171, 8.376, 12.113], [8.583, 6.984, 5.644], [2.973, 9.179, 6.776], [0.432, 2.364, 10.565], [1.333, 9.26, 6.733], [5.412, 1.902, 7.95], [4.706, 0.445, 14.882], [9.041, 8.372, 6.3], [6.114, 9.238, 13.456], [1.845, 1.586, 6.631], [7.677, 7.999, 11.737], [5.596, 4.886, 7.675], [4.521, 2.959, 11.619], [5.706, 10.122, 9.557], [3.397, 1.702, 6.222], [10.764, 9.824, 15.346], [3.217, 5.222, 8.415], [0.969, 8.95, 8.29], [6.674, 5.241, 5.414], [7.126, 7.728, 22.838], [0.287, 4.551, 14.821], [0.582, 5.99, 23.212], [7.538, 4.315, 17.257], [8.522, 9.336, 17.847], [3.016, 8.7, 14.695], [3.024, 9.486, 23.259], [5.829, 9.478, 23.208], [3.343, 4.231, 21.435], [0.623, 4.242, 21.248], [4.757, 9.458, 19.688], [9.956, 6.068, 19.642], [3.025, 5.98, 23.253], [8.598, 0.732, 21.447], [7.124, 0.729, 22.835], [8.27, 9.482, 23.265], [1.028, 4.199, 19.208], [0.629, 0.733, 21.252], [9.979, 9.431, 19.566], [0.574, 2.493, 23.202], [3.348, 0.731, 21.444], [2.176, 3.779, 13.177], [5.879, 7.723, 21.25], [8.601, 7.736, 21.454], [3.204, 2.319, 17.512], [7.261, 5.842, 19.464], [6.307, 4.178, 14.57], [5.872, 4.228, 21.242], [3.018, 2.485, 23.254], [7.339, 1.378, 14.698], [5.946, 0.686, 18.99], [1.919, 7.355, 17.27], [6.047, 4.204, 19.126], [0.631, 7.747, 21.259], [1.973, 2.328, 19.258], [8.595, 4.237, 21.442], [4.463, 5.98, 21.725], [8.266, 2.482, 23.253], [9.713, 5.986, 21.738], [1.875, 4.234, 22.832], [0.758, 1.224, 15.379], [5.878, 0.724, 21.247], [4.686, 5.982, 19.646], [5.828, 5.974, 23.204], [3.404, 6.093, 17.991], [1.662, 0.96, 17.196], [0.77, 7.742, 19.095], [6.034, 7.696, 19.146], [5.824, 2.481, 23.201], [9.539, 0.668, 17.752], [1.99, 9.461, 19.004], [1.881, 7.736, 22.842], [1.875, 0.735, 22.836], [9.823, 7.699, 17.667], [4.464, 9.481, 21.73], [8.27, 5.979, 23.263], [9.708, 2.486, 21.728], [4.43, 7.942, 17.807], [0.58, 9.494, 23.223], [4.459, 2.482, 21.724], [7.192, 2.36, 18.859], [9.577, 2.465, 15.828], [7.343, 7.554, 17.623], [8.906, 2.662, 17.737], [9.983, 2.496, 19.53], [7.121, 4.23, 22.83], [0.694, 0.687, 19.056], [9.717, 9.486, 21.742], [3.349, 7.734, 21.447], [8.69, 6.001, 18.062], [4.728, 2.595, 19.434], [5.194, 5.214, 17.444], [6.634, 10.111, 15.134], [6.04, 4.32, 16.244], [1.33, 2.201, 12.334], [3.609, 9.438, 18.338], [2.221, 2.902, 15.653], [3.431, 10.167, 13.854], [5.303, 1.993, 12.604], [9.659, 8.997, 13.045], [5.62, 2.303, 14.498], [2.099, 0.869, 13.808], [1.793, 7.365, 15.29], [7.232, 9.488, 19.386], [10.068, 4.368, 17.794], [9.6, 3.396, 14.246], [4.212, 0.52, 17.861], [5.035, 2.818, 16.451], [10.389, 7.318, 14.885], [1.988, 6.088, 19.468], [2.614, 4.258, 17.866], [6.785, 10.408, 17.144], [2.68, 5.575, 15.215], [8.343, 9.025, 15.492]]}, "run_times": ["melt and quench of 2 cells with the learned potential PET-MAD, 64 runs (166 atoms): 2,218 to 4,771 s each on 4 vCPUs (AMD EPYC, Intel Xeon).", "r²SCAN relaxation, 128 runs (166 atoms): 93 to 1,556 s each on 16 vCPUs (AMD EPYC, Intel Xeon).", "HSE06 single point, 4 runs (166 atoms): 420 to 564 s each on 16 vCPUs (AMD EPYC)."]}